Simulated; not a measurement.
{"formula": "Sc11Ag4Al9", "space_group": "Cmmm", "property": "magnetic ground state among collinear orders", "method": {"name": "r²SCAN", "program": "dft", "known_error": "On metals with no moment on V to Ni or in an f shell in our tests, it told rightly whether a magnet has a net moment or is an antiferromagnet in 4 of 7, gave moments to 7 of 18 that have no magnetic order, and made weak magnets' moments several times too large. Its competing phases and elements may have used any of our builds. Put on one zero, their energies agreed within 0.13 meV per atom in nine of ten, but about one magnetic run in fifty ended in another state."}, "structure": {"cell": {"a": 13.603, "b": 20.497, "c": 3.345}, "sites": [["Sc", "2a", 0, 0, 0], ["Sc", "4g", 0.2872, 0, 0], ["Sc", "4i", 0, 0.1607, 0], ["Sc", "4i", 0, 0.3615, 0], ["Sc", "8p", 0.2322, 0.177, 0], ["Ag", "8q", 0.153, 0.3999, 0.5], ["Al", "2c", 0.5, 0, 0.5], ["Al", "8q", 0.1042, 0.2627, 0.5], ["Al", "8q", 0.1388, 0.0731, 0.5]], "relaxed_in": "r²SCAN", "starting_structure": "a calculated one from the Alexandria database"}, "values": {"magnetic_order": "none", "kind_of_order_is_decided_in_this_method": true, "net_moment_μB_per_formula_unit": 0.0}, "ground_state": {"method": "r²SCAN", "program": "dft", "energy_above_hull_meV_per_atom": 32}, "notes_on_the_results": {"notes": ["No lower state came from starting with parallel or opposed spins."]}}